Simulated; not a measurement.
{"formula": "BaSrSn2Se4", "space_group": "P2/m", "property": "point defect", "of": {"defect": "Se vacancy", "site": ["Se", "2n", 0.2622, 0.5, 0.2644]}, "method": {"name": "DD-RSH-CAM supercell at one k-point, with the atoms held where r²SCAN+rVV10 left them after a search in PBEsol, and corrected for its size", "program": "VASP 6.6.1, with our DFT code for the band gap and the permittivities, and pydefect 0.10.1 for the correction", "known_error": "Seven anion vacancies' levels were 0.2 eV from measured ones on average."}, "notes": ["VASP then ran DD-RSH-CAM on four of the defect's structures and on the perfect cell, with the atoms held. Those are the states that were stable in r²SCAN or might become so, and the hybrid hasn't tested any other charge. The valence-band top is the perfect cell's highest level, moved by r²SCAN's step from its k-point to the true top, and the gap of 1.7 eV is DD-RSH-CAM's by our DFT code. These values leave out spin–orbit coupling, which narrows the ground state's gap by 0.05 eV. DD-RSH-CAM's share of exact exchange falls from 100% at short range to 12% at long range, which is the inverse of the crystal's electronic permittivity, and is half way between at 0.4 Å.", "The remaining notes are on the crystal's structure and ground state.", "The gap in r²SCAN+rVV10 is typically 20 to 30% too narrow, by our tests."], "caution": "Some of these results are doubtful; see the notes after them.", "structure": {"cell": {"a": 7.642, "b": 4.406, "c": 7.652, "beta": 109.38}, "sites": [["Ba", "1a", 0, 0, 0], ["Sr", "1e", 0.5, 0.5, 0], ["Sn", "1f", 0, 0.5, 0.5], ["Sn", "1g", 0.5, 0, 0.5], ["Se", "2m", 0.2537, 0, 0.74], ["Se", "2n", 0.2622, 0.5, 0.2644]], "relaxed_in": "r²SCAN+rVV10", "starting_structure": "a calculated one from the Alexandria database"}, "values": {"host_band_gap_eV": 1.67, "stable_charges": [2, 0], "further_charges_may_be_stable": true, "transition_levels": [{"charges": "+2/0", "above_valence_band_eV": 1.17, "below_conduction_band_eV": 0.5}]}, "ground_state": {"method": "r²SCAN+rVV10", "program": "our DFT code", "energy_above_hull_meV_per_atom": 104, "magnetic_order": "none"}, "notes_on_the_results": {"notes": ["By its imaginary polar vibration the perfect crystal would distort at 0 K, and these numbers are for the undistorted form.", "Charges from +2 to 0 were calculated, in a supercell of 48 atoms whose images lie 11.7 Å apart. There, at one mean-value k-point, away from Γ, VASP relaxed seven defect structures with PBEsol, and then, with r²SCAN+rVV10, the best at each charge that the defect held. A relaxation stops, often at its first step in the second functional, once it is predicted to gain under 4 meV more in the first or 8 meV in the second, and that gain is counted. One that runs out of steps may have up to 50 meV left. The size correction (after Kumagai and Oba) uses a static permittivity taken as 23 to 127 by axis. In our DFT code's perturbation theory with r²SCAN a polar vibration is imaginary, at 32i cm⁻¹, so the crystal has no static permittivity of its own, and that vibration is taken as real and very soft. Of two sites it is on the one that is lowest at a charge of +2, by 0.20 eV in PBEsol. Its other charges were started only there, and on another site its levels may differ.", "As the Fermi level rises through the gap, the defect's charge goes from +2 to 0. (+2/0) lies 1.17 eV above the valence-band top and 0.50 eV below the conduction-band bottom. It takes more than one electron at once (negative U), and there the charge +1 lies 0.11 eV higher. No negative state was found to be stable in the gap.", "Counting from the valence-band top, the study from r²SCAN+rVV10's energies, in HSE06's gap of 1.6 eV, has (+2/0) at 0.99 eV. That puts (+2/0) 0.56 eV below HSE06's conduction-band bottom.", "At a charge of +2, its 3 nearest Sn (at first 3.04 to 3.11 Å away) move by under 0.05 Å on average, its nearest Sr (at first 3.14 Å away) moves about 0.45 Å outwards, and its 2 nearest Ba (at first 3.21 Å away) move by up to 0.2 Å outwards and 0.2 Å inwards. At a charge of 0, its 3 nearest Sn (at first 3.04 to 3.11 Å away) move by 0.1 to 0.4 Å inwards, its nearest Sr (at first 3.14 Å away) moves about 0.05 Å outwards, and its 2 nearest Ba (at first 3.21 Å away) move about 0.05 Å inwards.", "No run was made at a negative charge, since the search stops where PBEsol shows no level of the defect's own for more electrons, so such a state isn't ruled out."]}, "run_times": {"this_property": ["Our DFT code, r²SCAN DFPT permittivity and Born charges with their ground state (8 atoms, 96 k-points, further k-points of its own for the field's response): 42 s on 16 vCPUs (Intel Xeon).", "Our DFT code, RPA@r²SCAN dielectric matrix at one q-point with its ground state (8 atoms, 2 k-points, 1,014 empty bands, 150 eV screening cutoff): 23 s on 16 vCPUs (Intel Xeon).", "Our DFT code, DD-RSH-CAM single point (8 atoms, 54 k-points): 70 s on 16 vCPUs (Intel Xeon).", "Our DFT code, DD-RSH-CAM's screened stand-in single point with band energies (8 atoms, 54 k-points, bands at 6 k-points): 2.9 min on 16 vCPUs (Intel Xeon).", "Our DFT code, r²SCAN single point, 2 runs (8 atoms): 10 s (36 k-points) and 14 s (144 k-points) on 4 vCPUs (AMD EPYC).", "Our DFT code, r²SCAN single point with band energies, 3 runs (8 atoms): from 12 s (80 k-points, bands at 4 k-points) to 16 s (36 k-points, bands at 110 k-points) on 4 vCPUs (AMD EPYC), summing to 43 s.", "Our DFT code, HSE06 single point with band energies (8 atoms, 54 k-points, bands at 6 k-points): 2.2 min on 16 vCPUs (AMD EPYC).", "Our DFT code, r²SCAN DFPT Γ-point phonons, permittivity and Born charges with their ground state (8 atoms, 96 k-points, further k-points of its own for the field's response): 72 s on 16 vCPUs (AMD EPYC).", "Our DFT code, r²SCAN DFPT Γ-point phonons with their ground state (8 atoms, 384 k-points): 72 s on 16 vCPUs (AMD EPYC).", "pydefect, finite-size charge corrections, 13 runs: 2 s each on 4 vCPUs (AMD EPYC), summing to 26 s.", "Its runs, timed or not, include those on the perfect crystal, and the semilocal search for the defect's structures."]}}